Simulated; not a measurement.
{"series": "Core levels of the products of the adsorption of acetone on H-ended (100) faces", "what_changes": "the semiconductor", "about": "These values are gathered from the members' own records, and the series may have further members that aren't given here. A pair of members is compared in the methods that have both. The methods disagree on it if two put it in opposite orders, each by more than any stated margin, and it's otherwise too close to tell if one is within that margin. Signs are counted likewise. A percentage is null where the mean size is within the margin. Agreement between methods doesn't show that they're right.", "quantities": [{"quantity": "O 1s binding energy from the clean face's vacuum level, in eV", "methods_and_checks": ["Plane-wave PAW DFT in VASP 6.6.1, as the difference of total energies with and without a core hole, corrected on a surface for the hole's periodic images. Each functional takes the same structure, which r²SCAN+rVV10 in our DFT code relaxed, mostly from a learned potential's proposal. Each element's binding energies are tied to one measured line, so the functionals' agreement on their size shows little, and it's their changes between members that test them. The runs have a frozen core, and on our test molecules r²SCAN's 2p shifts of Al, Si, P and S were on average 6 to 7% larger than all-electron PySCF's, by up to 0.6 eV, and some metals' were off by as large a share or more. A small shift whose initial- and final-state parts nearly cancel can be off by a larger one. A member with unlike atoms of an element gives the sort that its note names. Unless the quantity names an element, that atom can be of another element from one member to the next, as the one that binds comes first. Outside metals each face has its own zero, its vacuum level, so a change of binding energy between faces includes that of their potentials, and spectra wouldn't show it as it stands. Members can differ in their site and coverage, and their own records have the known errors."], "members": [{"member": "Si(100)-(2×1), with one H on each dimer atom", "note": "1s of O in C3H7O, bonded to C, and to Si of the surface", "r²SCAN": 536.08, "HSE06": 536.02, "PBEsol": 536.15}, {"member": "Si₀.₅Ge₀.₅(100)-(2×1), with one H on each dimer atom", "note": "1s of O in C3H7O, bonded to C, and to Si of the surface", "r²SCAN": 536.1, "HSE06": 536.03, "PBEsol": 536.17}], "agreement": {"margin": 0.1, "all methods": {"on_each_member's_sign": {"agree": 2, "disagree": 0}, "on_each_pair's_order": {"agree": 0, "disagree": 0, "too_close_to_tell": 1}}, "HSE06 against r²SCAN": {"on_each_member's_sign": {"agree": 2, "disagree": 0}, "on_each_pair's_order": {"agree": 0, "disagree": 0, "too_close_to_tell": 1}, "mean_difference": -0.065, "mean_absolute_difference_as_percent_of_the_mean_size": 0.0, "mean_absolute_difference_in_changes_between_members_as_percent_of_their_mean_size": null}, "PBEsol against r²SCAN": {"on_each_member's_sign": {"agree": 2, "disagree": 0}, "on_each_pair's_order": {"agree": 0, "disagree": 0, "too_close_to_tell": 1}, "mean_difference": 0.07, "mean_absolute_difference_as_percent_of_the_mean_size": 0.0, "mean_absolute_difference_in_changes_between_members_as_percent_of_their_mean_size": null}}}, {"quantity": "shift from free acetone's O bonded to C, in eV", "methods_and_checks": ["Plane-wave PAW DFT in VASP 6.6.1, as the difference of total energies with and without a core hole, corrected on a surface for the hole's periodic images. Each functional takes the same structure, which r²SCAN+rVV10 in our DFT code relaxed, mostly from a learned potential's proposal. Each element's binding energies are tied to one measured line, so the functionals' agreement on their size shows little, and it's their changes between members that test them. The runs have a frozen core, and on our test molecules r²SCAN's 2p shifts of Al, Si, P and S were on average 6 to 7% larger than all-electron PySCF's, by up to 0.6 eV, and some metals' were off by as large a share or more. A small shift whose initial- and final-state parts nearly cancel can be off by a larger one. A member with unlike atoms of an element gives the sort that its note names. Unless the quantity names an element, that atom can be of another element from one member to the next, as the one that binds comes first. Outside metals each face has its own zero, its vacuum level, so a change of binding energy between faces includes that of their potentials, and spectra wouldn't show it as it stands. Members can differ in their site and coverage, and their own records have the known errors."], "members": [{"member": "Si(100)-(2×1), with one H on each dimer atom", "note": "1s of O in C3H7O, bonded to C, and to Si of the surface; counted from free acetone's O bonded to C", "r²SCAN": -1.7, "HSE06": -1.78, "PBEsol": -1.74}, {"member": "Si₀.₅Ge₀.₅(100)-(2×1), with one H on each dimer atom", "note": "1s of O in C3H7O, bonded to C, and to Si of the surface; counted from free acetone's O bonded to C", "r²SCAN": -1.68, "HSE06": -1.77, "PBEsol": -1.72}], "agreement": {"margin": 0.1, "all methods": {"on_each_member's_sign": {"agree": 2, "disagree": 0}, "on_each_pair's_order": {"agree": 0, "disagree": 0, "too_close_to_tell": 1}}, "HSE06 against r²SCAN": {"on_each_member's_sign": {"agree": 2, "disagree": 0}, "on_each_pair's_order": {"agree": 0, "disagree": 0, "too_close_to_tell": 1}, "mean_difference": -0.085, "mean_absolute_difference_as_percent_of_the_mean_size": 5.0, "mean_absolute_difference_in_changes_between_members_as_percent_of_their_mean_size": null}, "PBEsol against r²SCAN": {"on_each_member's_sign": {"agree": 2, "disagree": 0}, "on_each_pair's_order": {"agree": 0, "disagree": 0, "too_close_to_tell": 1}, "mean_difference": -0.04, "mean_absolute_difference_as_percent_of_the_mean_size": 2.4, "mean_absolute_difference_in_changes_between_members_as_percent_of_their_mean_size": null}}}, {"quantity": "C 1s binding energy from the clean face's vacuum level, in eV", "methods_and_checks": ["Plane-wave PAW DFT in VASP 6.6.1, as the difference of total energies with and without a core hole, corrected on a surface for the hole's periodic images. Each functional takes the same structure, which r²SCAN+rVV10 in our DFT code relaxed, mostly from a learned potential's proposal. Each element's binding energies are tied to one measured line, so the functionals' agreement on their size shows little, and it's their changes between members that test them. The runs have a frozen core, and on our test molecules r²SCAN's 2p shifts of Al, Si, P and S were on average 6 to 7% larger than all-electron PySCF's, by up to 0.6 eV, and some metals' were off by as large a share or more. A small shift whose initial- and final-state parts nearly cancel can be off by a larger one. A member with unlike atoms of an element gives the sort that its note names. Unless the quantity names an element, that atom can be of another element from one member to the next, as the one that binds comes first. Outside metals each face has its own zero, its vacuum level, so a change of binding energy between faces includes that of their potentials, and spectra wouldn't show it as it stands. Members can differ in their site and coverage, and their own records have the known errors."], "members": [{"member": "Si(100)-(2×1), with one H on each dimer atom", "note": "1s of C in C3H7O, bonded to H, O and 2 C", "r²SCAN": 290.95, "HSE06": 290.99, "PBEsol": 290.93}, {"member": "Si₀.₅Ge₀.₅(100)-(2×1), with one H on each dimer atom", "note": "1s of C in C3H7O, bonded to H, O and 2 C", "r²SCAN": 290.92, "HSE06": 290.96, "PBEsol": 290.91}], "agreement": {"margin": 0.1, "all methods": {"on_each_member's_sign": {"agree": 2, "disagree": 0}, "on_each_pair's_order": {"agree": 0, "disagree": 0, "too_close_to_tell": 1}}, "HSE06 against r²SCAN": {"on_each_member's_sign": {"agree": 2, "disagree": 0}, "on_each_pair's_order": {"agree": 0, "disagree": 0, "too_close_to_tell": 1}, "mean_difference": 0.04, "mean_absolute_difference_as_percent_of_the_mean_size": 0.0, "mean_absolute_difference_in_changes_between_members_as_percent_of_their_mean_size": null}, "PBEsol against r²SCAN": {"on_each_member's_sign": {"agree": 2, "disagree": 0}, "on_each_pair's_order": {"agree": 0, "disagree": 0, "too_close_to_tell": 1}, "mean_difference": -0.015, "mean_absolute_difference_as_percent_of_the_mean_size": 0.0, "mean_absolute_difference_in_changes_between_members_as_percent_of_their_mean_size": null}}}, {"quantity": "shift from free acetone's C bonded to O and 2 C, in eV", "methods_and_checks": ["Plane-wave PAW DFT in VASP 6.6.1, as the difference of total energies with and without a core hole, corrected on a surface for the hole's periodic images. Each functional takes the same structure, which r²SCAN+rVV10 in our DFT code relaxed, mostly from a learned potential's proposal. Each element's binding energies are tied to one measured line, so the functionals' agreement on their size shows little, and it's their changes between members that test them. The runs have a frozen core, and on our test molecules r²SCAN's 2p shifts of Al, Si, P and S were on average 6 to 7% larger than all-electron PySCF's, by up to 0.6 eV, and some metals' were off by as large a share or more. A small shift whose initial- and final-state parts nearly cancel can be off by a larger one. A member with unlike atoms of an element gives the sort that its note names. Unless the quantity names an element, that atom can be of another element from one member to the next, as the one that binds comes first. Outside metals each face has its own zero, its vacuum level, so a change of binding energy between faces includes that of their potentials, and spectra wouldn't show it as it stands. Members can differ in their site and coverage, and their own records have the known errors."], "members": [{"member": "Si(100)-(2×1), with one H on each dimer atom", "note": "1s of C in C3H7O, bonded to H, O and 2 C; counted from free acetone's C bonded to O and 2 C", "r²SCAN": -2.75, "HSE06": -2.85, "PBEsol": -2.77}, {"member": "Si₀.₅Ge₀.₅(100)-(2×1), with one H on each dimer atom", "note": "1s of C in C3H7O, bonded to H, O and 2 C; counted from free acetone's C bonded to O and 2 C", "r²SCAN": -2.78, "HSE06": -2.88, "PBEsol": -2.79}], "agreement": {"margin": 0.1, "all methods": {"on_each_member's_sign": {"agree": 2, "disagree": 0}, "on_each_pair's_order": {"agree": 0, "disagree": 0, "too_close_to_tell": 1}}, "HSE06 against r²SCAN": {"on_each_member's_sign": {"agree": 2, "disagree": 0}, "on_each_pair's_order": {"agree": 0, "disagree": 0, "too_close_to_tell": 1}, "mean_difference": -0.1, "mean_absolute_difference_as_percent_of_the_mean_size": 3.6, "mean_absolute_difference_in_changes_between_members_as_percent_of_their_mean_size": null}, "PBEsol against r²SCAN": {"on_each_member's_sign": {"agree": 2, "disagree": 0}, "on_each_pair's_order": {"agree": 0, "disagree": 0, "too_close_to_tell": 1}, "mean_difference": -0.015, "mean_absolute_difference_as_percent_of_the_mean_size": 0.5, "mean_absolute_difference_in_changes_between_members_as_percent_of_their_mean_size": null}}}, {"quantity": "shift from free acetone's C bonded to 3 H and C, in eV", "methods_and_checks": ["Plane-wave PAW DFT in VASP 6.6.1, as the difference of total energies with and without a core hole, corrected on a surface for the hole's periodic images. Each functional takes the same structure, which r²SCAN+rVV10 in our DFT code relaxed, mostly from a learned potential's proposal. Each element's binding energies are tied to one measured line, so the functionals' agreement on their size shows little, and it's their changes between members that test them. The runs have a frozen core, and on our test molecules r²SCAN's 2p shifts of Al, Si, P and S were on average 6 to 7% larger than all-electron PySCF's, by up to 0.6 eV, and some metals' were off by as large a share or more. A small shift whose initial- and final-state parts nearly cancel can be off by a larger one. A member with unlike atoms of an element gives the sort that its note names. Unless the quantity names an element, that atom can be of another element from one member to the next, as the one that binds comes first. Outside metals each face has its own zero, its vacuum level, so a change of binding energy between faces includes that of their potentials, and spectra wouldn't show it as it stands. Members can differ in their site and coverage, and their own records have the known errors."], "members": [{"member": "Si(100)-(2×1), with one H on each dimer atom", "note": "1s of C in C3H7O, bonded to 3 H and C; counted from free acetone's C bonded to 3 H and C", "r²SCAN": -1.65, "HSE06": -1.7, "PBEsol": -1.68}, {"member": "Si₀.₅Ge₀.₅(100)-(2×1), with one H on each dimer atom", "note": "1s of C in C3H7O, bonded to 3 H and C; counted from free acetone's C bonded to 3 H and C", "r²SCAN": -1.75, "HSE06": -1.8, "PBEsol": -1.78}], "agreement": {"margin": 0.1, "all methods": {"on_each_member's_sign": {"agree": 2, "disagree": 0}, "on_each_pair's_order": {"agree": 0, "disagree": 0, "too_close_to_tell": 1}}, "HSE06 against r²SCAN": {"on_each_member's_sign": {"agree": 2, "disagree": 0}, "on_each_pair's_order": {"agree": 0, "disagree": 0, "too_close_to_tell": 1}, "mean_difference": -0.05, "mean_absolute_difference_as_percent_of_the_mean_size": 2.9, "mean_absolute_difference_in_changes_between_members_as_percent_of_their_mean_size": 0.0}, "PBEsol against r²SCAN": {"on_each_member's_sign": {"agree": 2, "disagree": 0}, "on_each_pair's_order": {"agree": 0, "disagree": 0, "too_close_to_tell": 1}, "mean_difference": -0.03, "mean_absolute_difference_as_percent_of_the_mean_size": 1.8, "mean_absolute_difference_in_changes_between_members_as_percent_of_their_mean_size": 0.0}}}, {"quantity": "shift from the substrate's own line, of a surface atom that the species has changed, in eV", "methods_and_checks": ["Plane-wave PAW DFT in VASP 6.6.1, as the difference of total energies with and without a core hole, corrected on a surface for the hole's periodic images. Each functional takes the same structure, which r²SCAN+rVV10 in our DFT code relaxed, mostly from a learned potential's proposal. Each element's binding energies are tied to one measured line, so the functionals' agreement on their size shows little, and it's their changes between members that test them. The runs have a frozen core, and on our test molecules r²SCAN's 2p shifts of Al, Si, P and S were on average 6 to 7% larger than all-electron PySCF's, by up to 0.6 eV, and some metals' were off by as large a share or more. A small shift whose initial- and final-state parts nearly cancel can be off by a larger one. A member with unlike atoms of an element gives the sort that its note names. Unless the quantity names an element, that atom can be of another element from one member to the next, as the one that binds comes first. Outside metals each face has its own zero, its vacuum level, so a change of binding energy between faces includes that of their potentials, and spectra wouldn't show it as it stands. Members can differ in their site and coverage, and their own records have the known errors."], "members": [{"member": "Si(100)-(2×1), with one H on each dimer atom", "note": "2p3/2 of surface Si bonded to 3 Si, and to O of the species", "r²SCAN": 0.82, "HSE06": 0.82, "PBEsol": 0.73}, {"member": "Si₀.₅Ge₀.₅(100)-(2×1), with one H on each dimer atom", "note": "2p3/2 of surface Si bonded to 3 Ge, and to O of the species", "r²SCAN": 0.78, "HSE06": 0.78, "PBEsol": 0.69}], "agreement": {"margin": 0.1, "all methods": {"on_each_member's_sign": {"agree": 2, "disagree": 0}, "on_each_pair's_order": {"agree": 0, "disagree": 0, "too_close_to_tell": 1}}, "HSE06 against r²SCAN": {"on_each_member's_sign": {"agree": 2, "disagree": 0}, "on_each_pair's_order": {"agree": 0, "disagree": 0, "too_close_to_tell": 1}, "mean_difference": 0.0, "mean_absolute_difference_as_percent_of_the_mean_size": 0.0, "mean_absolute_difference_in_changes_between_members_as_percent_of_their_mean_size": null}, "PBEsol against r²SCAN": {"on_each_member's_sign": {"agree": 2, "disagree": 0}, "on_each_pair's_order": {"agree": 0, "disagree": 0, "too_close_to_tell": 1}, "mean_difference": -0.09, "mean_absolute_difference_as_percent_of_the_mean_size": 11.3, "mean_absolute_difference_in_changes_between_members_as_percent_of_their_mean_size": null}}}]}